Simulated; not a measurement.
{"formula": "FrTcF6", "space_group": "R-3m", "property": "electric field gradients and quadrupole couplings", "method": {"name": "r²SCAN", "program": "dft", "known_error": "In our tests on 74 crystals, none a known magnet or with a U, 83 quadrupole couplings lay typically 10% from the measured ones, but small ones can be far off, and in four salts with nearly degenerate d orbitals Fe's Mössbauer splittings were mostly 1.6 to 3 times too large."}, "notes": ["The gradients are for atoms at rest. Vzz is the tensor's principal value of largest size. A coupling is the size of eQVzz/h, for the isotope's tabulated quadrupole moment Q (Stone, IAEA, INDC(NDS)-0833, 2021).", "We haven't compared a gradient at Fr with measurement, so the known error doesn't cover it.", "The gradients are those of the magnetic state, whose order, uneven filling of the orbitals or slight distortion can give a site a gradient or an asymmetry that the structure's symmetry forbids. Where it makes a site's atoms differ, the largest is given. An NQR line leaves out the hyperfine field of that order, which would split it.", "The values leave out spin–orbit coupling.", "The remaining notes are on the crystal's structure and ground state.", "Nearly all the compounds of Fr from which the hull is built are copies of like elements' compounds, so a missing competing phase is likelier than usual.", "r²SCAN can choose the wrong magnetic order, or give one to a crystal that really has none."], "caution": "The crystal's structure or ground state is in some doubt; see the notes after the results.", "values": {"sites": {"Fr": {"Vzz_1e21_V_per_m2": 8.2, "asymmetry": 0.2}, "Tc": {"Vzz_1e21_V_per_m2": 19.5, "asymmetry": 0.08, "Vzz_axis": "at 54° to its shortest bond (to F)", "isotope": "99Tc", "quadrupole_coupling_size_MHz": 60.8, "highest_NQR_line_MHz": 10.1}, "F": {"Vzz_1e21_V_per_m2": 9.62, "asymmetry": 0.66}}}, "structure": {"cell": {"a": 8.14, "c": 8.17}, "sites": [["Fr", "3a", 0, 0, 0], ["Tc", "3b", 0, 0, 0.5], ["F", "18h", 0.1083, 0.8917, 0.6337]], "relaxed_in": "r²SCAN", "starting_structure": "a guess, made by putting other elements into another crystal's structure, with its cell estimated from like compounds, by learned potentials and a fit to DFT's volumes"}, "ground_state": {"method": "r²SCAN", "program": "dft", "energy_above_hull_meV_per_atom": 0, "magnetic_order": "ferromagnetic", "kind_of_order_is_decided_in_this_method": false}, "notes_on_the_results": {"notes": ["By Löwdin's projections, Tc's d orbitals hold 4.59 electrons, and dxy + dx²−y² − (dxz + dyz)/2 − dz² is +0.51, with z along the axis of Vzz. These counts move charge from anions to cations, so they compare only between sites with like neighbours, and to about 0.03 electron. A positive imbalance makes Vzz more positive, but uneven p orbitals, which aren't counted, often outweigh it.", "The remaining notes are on the crystal's structure and ground state.", "The magnetic order is undecided, since the lowest states are too close to rank with confidence.", "A distortion to a lower symmetry strains the crystal by up to 0.4% and shifts atoms by up to 0.03 Å, which is averaged out in the structure that is given.", "Without a U, the gap in r²SCAN of a compound with moments on an open d shell can be several times too narrow."]}, "run_times": {"this_property": ["r²SCAN single point with electric field gradients (8 atoms, 240 k-points, spin-polarised): 25 s on 16 vCPUs (Intel Xeon).", "r²SCAN single point (8 atoms, 240 k-points, spin-polarised): 33 s on 16 vCPUs (Intel Xeon).", "Together these used 15 vCPU-minutes."]}}